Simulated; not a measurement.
{"material": "6 layers of MoS₂, stacked as AbA BcB CaC BcB CaC AbA", "series": ["6 layers of MoS₂: the stacking changes"], "method": "Plane-wave PAW DFT in VASP, with static nuclei and a dipole correction, for a free-standing stack. It's relaxed in r²SCAN+rVV10 at 380 eV and 12×12 k-points, and again in each of rev-vdW-DF2, optB86b-vdW and LDA, on that method's own lattice. The lattice is the lone layer's. HSE06-D3(BJ) gives single points on the r²SCAN+rVV10 structures, at 350 eV and 6×6 k-points. Levels are generalised Kohn–Sham ones, on the mesh and the lines of symmetry, or for HSE06 on its mesh and at the main method's edges and valleys. Spin–orbit coupling is left out unless it's named, and starts with spin were tried in r²SCAN+rVV10. Each layer's type of structure is assumed, and it may never have been made in that form. The stacking is chosen, and keeps its threefold symmetry. It needn't be the lowest. The FFT grids are set by hand, so that compared runs share them, and VASP warns wherever one is under its accurate size.", "definitions": "A stacking's letters are its planes' sites from the bottom, with capitals for the anions and a space between layers. Two layers are parallel if the sites run the same way from the first plane of each to its second. The binding energy is against the layers alone on the same lattice, per area of one interface, and a spacing is between the facing planes of atoms. The potential's step is the electrostatic potential in the vacuum above less that below, and so is positive where the dipole points up. An electron's vacuum level is that much higher below than above. The polarisation is the dipole per area, which is ε₀ times the step. The moved electrons are those that cross the middle of a gap as the layers are put together.", "known_errors": ["Against measurements, r²SCAN+rVV10's mean absolute error, as a share of their mean, is 16% for the steps of BN's and four dichalcogenides' parallel stacks of 2 to 6 layers (chiefly Wang et al., arXiv:2108.07659, and Cao et al., arXiv:2407.20303; 14 values, mostly too low; 18% in changes between like cases, with 13 of 16 the right way; mark met); 0.3% for hexagonal layers' lattice constants, against their bulk crystals' (11 values, mostly too high; 2.2% in changes between like cases, with 53 of 53 the right way; mark met); 1.6% for the distances between layers' middles, against their bulk crystals' (13 values, mostly too high; 3.4% in changes between like cases, with 67 of 67 the right way; mark met). The marks are our own, and were set beforehand.", "r²SCAN+rVV10's steps are 10% off measured ones in bilayers and 20% in thicker stacks, for BN and dichalcogenides. It puts MoS₂'s above those of WS₂, MoSe₂ and WSe₂, where the one study of all four puts it lowest.", "The LDA has no long-range dispersion. Its binding energies in an early sample of bilayers differ from r²SCAN+rVV10's by 34% (144 cases, mostly below, and 50% at worst).", "Band edges and gaps weren't checked against measurements. These methods' gaps, HSE06's included, are usually under a free layer's quasiparticle gap."], "layers": [{"layer": "MoS₂", "structure": "trigonal prismatic (H)", "r²SCAN+rVV10": {"own_lattice_constant_A": 3.171, "strain_percent": 0.0, "size_of_its_own_step_V": 0.0}}], "each_layer_against_the_one_below": ["parallel", "parallel", "parallel", "parallel", "parallel"], "lattice_constant_A": {"r²SCAN+rVV10": 3.171, "rev-vdW-DF2": 3.163, "optB86b-vdW": 3.161, "LDA": 3.12}, "binding_energy_meV_per_A2": {"r²SCAN+rVV10": 22.18, "LDA": 12.56}, "spacings_from_the_bottom_A": {"r²SCAN+rVV10": [3.103, 3.094, 3.093, 3.095, 3.104], "rev-vdW-DF2": [3.016, 3.015, 3.016, 3.016, 3.016], "optB86b-vdW": [3.037, 3.035, 3.036, 3.036, 3.037], "LDA": [2.889, 2.894, 2.897, 2.896, 2.89]}, "potential's_step_mV": {"r²SCAN+rVV10": -166.8, "rev-vdW-DF2": -189.9, "optB86b-vdW": -178.0, "LDA": -251.8, "HSE06-D3(BJ)": -152.7}, "methods_agree_on_its_sign": "yes", "polarisation_pC_per_m": {"r²SCAN+rVV10": -1.477, "rev-vdW-DF2": -1.681, "optB86b-vdW": -1.576, "LDA": -2.229, "HSE06-D3(BJ)": -1.352}, "rise_of_the_mean_potential_at_the_atoms_from_each_layer_to_the_next_mV": {"r²SCAN+rVV10": [-46.8, -54.7, 54.2, -55.6, -62.4], "rev-vdW-DF2": [-53.1, -61.5, 60.5, -62.3, -71.5], "rev-vdW-DF2 with spin–orbit coupling": [-53.0, -61.5, 60.4, -62.2, -71.5], "optB86b-vdW": [-50.2, -57.7, 56.7, -58.4, -66.5], "LDA": [-68.8, -81.0, 78.9, -81.4, -96.6], "HSE06": [-43.3, -50.3, 49.8, -51.0, -56.8]}, "electrons_moved_up_across_each_gap_1e12_per_cm2": {"r²SCAN+rVV10": [1.67, 1.77, -1.8, 1.78, 1.82]}, "gap_eV": {"r²SCAN+rVV10": 1.031, "rev-vdW-DF2": 0.912, "rev-vdW-DF2 with spin–orbit coupling": 0.883, "optB86b-vdW": 0.947, "LDA": 0.765, "HSE06": 1.444}, "valence_and_conduction_edges_against_the_vacuum_above_eV": {"r²SCAN+rVV10": [-5.581, -4.55], "rev-vdW-DF2": [-5.599, -4.687], "rev-vdW-DF2 with spin–orbit coupling": [-5.596, -4.713], "optB86b-vdW": [-5.568, -4.621], "LDA": [-5.513, -4.747], "HSE06": [-5.812, -4.367]}, "their_places": {"r²SCAN+rVV10": ["Γ, with 1%, 11%, 26%, 29%, 24% and 7% on the layers from the bottom", "K, with 100%, 0%, 0%, 0%, 0% and 0% on the layers from the bottom"], "rev-vdW-DF2 with spin–orbit coupling": ["Γ, with 1%, 10%, 24%, 29%, 27% and 9% on the layers from the bottom", "0.56 of the way from Γ to K, with 16%, 26%, 22%, 24%, 10% and 2% on the layers from the bottom"], "HSE06": ["Γ, with 2%, 12%, 27%, 30%, 23% and 6% on the layers from the bottom", "K, with 100%, 0%, 0%, 0%, 0% and 0% on the layers from the bottom"]}, "r²SCAN+rVV10_structure": {"cell_A": [[2.7463, -1.5856, 0.0], [2.7463, 1.5856, 0.0], [0.0, 0.0, 49.0]], "fractional_positions": {"S": "0.0000 0.0000 0.1511; 0.0000 0.0000 0.2147; 0.3333 0.3333 0.2781; 0.3333 0.3333 0.3417; 0.6667 0.6667 0.4048; 0.6667 0.6667 0.4684; 0.3333 0.3333 0.5316; 0.3333 0.3333 0.5952; 0.6667 0.6667 0.6583; 0.6667 0.6667 0.7219; 0.0000 0.0000 0.7853; 0.0000 0.0000 0.8489", "Mo": "0.3333 0.3333 0.1829; 0.6667 0.6667 0.3099; 0.0000 0.0000 0.4366; 0.6667 0.6667 0.5634; 0.0000 0.0000 0.6901; 0.3333 0.3333 0.8171"}}, "run_times": ["r²SCAN+rVV10 relaxation in VASP, 3 runs (3 atoms): 91 to 181 s each on 8 vCPUs (AMD EPYC).", "r²SCAN+rVV10 relaxation in VASP (18 atoms): 1,104 s on 16 vCPUs (AMD EPYC).", "r²SCAN+rVV10 single point and bands in VASP (18 atoms): 576 s on 32 vCPUs (AMD EPYC).", "rev-vdW-DF2 relaxation in VASP, 2 runs (3 atoms): 71 to 110 s each on 8 vCPUs (AMD EPYC).", "rev-vdW-DF2 relaxation in VASP (18 atoms): 403 s on 16 vCPUs (AMD EPYC).", "rev-vdW-DF2 single point and bands in VASP (18 atoms): 324 s on 32 vCPUs (AMD EPYC).", "rev-vdW-DF2 single point and bands with spin–orbit coupling in VASP (18 atoms): 1,369 s on 32 vCPUs (AMD EPYC).", "optB86b-vdW relaxation in VASP, 2 runs (3 atoms): 59 to 67 s each on 8 vCPUs (AMD EPYC).", "optB86b-vdW relaxation in VASP (18 atoms): 371 s on 16 vCPUs (AMD EPYC).", "optB86b-vdW single point and bands in VASP (18 atoms): 160 s on 32 vCPUs (AMD EPYC).", "LDA relaxation in VASP, 2 runs (3 atoms): 29 to 36 s each on 8 vCPUs (AMD EPYC, Intel Xeon).", "LDA relaxation in VASP (18 atoms): 508 s on 16 vCPUs (AMD EPYC).", "LDA single point and bands in VASP (18 atoms): 226 s on 32 vCPUs (AMD EPYC).", "r²SCAN+rVV10 single points with spin in VASP (18 atoms): 1,795 s on 16 vCPUs (AMD EPYC).", "r²SCAN+rVV10 single points of the layers, together and alone, in VASP (18 atoms): 1,096 s on 16 vCPUs (AMD EPYC).", "HSE06-D3(BJ) single point in VASP (18 atoms): 1,636 s on 32 vCPUs (AMD EPYC)."]}